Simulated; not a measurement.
{"series": "an impurity on one Al site of amorphous Al₂O₃ (at atom Al179) in a stack of amorphous Al₂O₃ on amorphous In₃GaZn₂O₈, by its element", "what_changes": "its element", "about": "These values are gathered from the members' own records, and the series may have further members that aren't given here. A pair of members is compared in the methods that have both. The methods disagree on it if two put it in opposite orders, each by more than any stated margin, and it's otherwise too close to tell if one is within that margin. Signs are counted likewise. A percentage is null where the mean size is within the margin. Agreement between methods doesn't show that they're right.", "quantities": [{"quantity": "the level +1/0, in eV over the valence edge of amorphous In₃GaZn₂O₈", "methods_and_checks": ["Plane-wave PAW DFT, with waves that fade out about a cutoff of 510 eV and end at 561, the one k-point (¼, ¼, ¼) and 0.01 eV of Gaussian smearing. The meta-GGA r²SCAN and the screened hybrid HSE06 each relaxed all the atoms, at a fixed lattice. Each cell is a periodic stack of 200 to 350 atoms or so, and a charge's images are corrected for in a model of layered dielectrics. Each charge has the lowest form that a search found near that site with the charge kept at the defect. Where a level lies outside the stack's gap, one of its charges is only metastable, and may lie several eV over a form that gives its carrier to the bands. A layer's band edges are calculated apart, in the same functional on a k-mesh, and lined up by the potential at its inner atoms. They are the bulk material's, and lack a thin layer's confinement, though a monolayer's are those of the lone sheet. A crystal's have r²SCAN's shift from spin–orbit coupling, which nothing else has, and a glass's lie in the tails of its bands. Against 10 measured levels of dangling bonds at Si and SiC under SiO₂, HSE06 was 0.58 eV off on average (28% of the gap). That failed our check, as it did no better between like cases than predicting no change. On Si its +1/0 levels were on average 0.31 eV too low (28%), and its 0/−1 levels 0.13 eV too high (12%). On SiC those of a C adatom over a second-layer C, which may not be the measured centre, were 2.01 eV too high (62%). Against 46 measured levels of main-group defects in bulk crystals, placed in the middle of such stacks' channels, HSE06 gave a value for 43, and was 0.13 eV off on average (7% of the gap). That missed our marks, but beat predicting no change between like cases. Against 24 measured levels of transition metals placed likewise, HSE06 was 0.18 eV off on average (13% of the gap). That passed our check. Against 9 measured levels in insulators, which are less surely assigned, HSE06 gave a value for 7, and was 0.54 eV off on average (8% of the insulator's calculated gap), mostly too low. That missed our marks, but beat predicting no change between like cases. Against 36 measured valence offsets at insulators, HSE06 was 0.73 eV off on average (36% of their size), mostly too low. That missed our marks, but beat predicting no change between like cases. HSE06's isotropic hyperfine couplings were a median of 22% from 9 measured ones. That missed our marks, but beat predicting no change between like cases."], "members": [{"member": "C in place of Al, 1.3 Å into the amorphous In₃GaZn₂O₈ from interface 1, amorphous In₃GaZn₂O₈ under amorphous Al₂O₃ (at Al179, which was bonded to five O)", "note": "In HSE06 these two charges are never the lowest together. In HSE06 these atoms have left their sites in the clean stack, by up to 2.3 Å: in charge 0 and −1, C271 and O106. The energies and levels of such a charge include that rearrangement. In HSE06's charge +1 and 0 the atoms that have moved or rebonded reach nearly or right across the cell, so that form may need its own periodic images. ", "HSE06": 3.44, "HISS": 3.99, "TASK": 2.86, "r²SCAN": 2.44}, {"member": "La in place of Al, 0.9 Å into the amorphous In₃GaZn₂O₈ from interface 1, amorphous In₃GaZn₂O₈ under amorphous Al₂O₃ (at Al179, which was bonded to five O)", "note": "In HSE06 these two charges are never the lowest together. In HSE06 these atoms have left their sites in the clean stack, by up to 1.8 Å: in charge +2, +1 and 0, O112. The energies and levels of such a charge include that rearrangement. In charge +1 the atoms ended in different forms in HSE06 and r²SCAN, so part of their difference is one of structure. In HSE06's charge +2 the stack's own anions have bonded to each other (O112–O266), which takes two holes. A level that makes such a bond may be the stack's own, and the search reaches it beside only some defects. A cell of twice the area moves HSE06's energy of charge +1 by +0.26 eV, so the values aren't converged to better than that. In a cell of twice the area, charge +1 relaxed to other bonds, which is part of its change there.", "HSE06": 1.15, "HISS": 1.83, "TASK": -0.29, "r²SCAN": 0.07}, {"member": "Mg in place of Al, 0.3 Å into the amorphous In₃GaZn₂O₈ from interface 1, amorphous In₃GaZn₂O₈ under amorphous Al₂O₃ (at Al179, which was bonded to five O)", "note": "In HSE06 these two charges are never the lowest together. In HSE06's charge +1 the stack's own anions have bonded to each other (O112–O130), which takes two holes. A level that makes such a bond may be the stack's own, and the search reaches it beside only some defects.", "HSE06": 1.15, "HISS": 1.52, "TASK": -0.35}], "agreement": {"margin": 0.05, "HISS against HSE06": {"on_each_member's_sign": {"agree": 3, "disagree": 0}, "on_each_pair's_order": {"agree": 2, "disagree": 0, "too_close_to_tell": 1}, "mean_difference": 0.533, "mean_absolute_difference_as_percent_of_the_mean_size": 27.9, "mean_absolute_difference_in_changes_between_members_as_percent_of_their_mean_size": 13.5}, "TASK against HSE06": {"on_each_member's_sign": {"agree": 1, "disagree": 2}, "on_each_pair's_order": {"agree": 2, "disagree": 0, "too_close_to_tell": 1}, "mean_difference": -1.17, "mean_absolute_difference_as_percent_of_the_mean_size": 61.3, "mean_absolute_difference_in_changes_between_members_as_percent_of_their_mean_size": 40.2}, "r²SCAN against HSE06": {"on_each_member's_sign": {"agree": 2, "disagree": 0}, "on_each_pair's_order": {"agree": 1, "disagree": 0}, "mean_difference": -1.04, "mean_absolute_difference_as_percent_of_the_mean_size": 45.3, "mean_absolute_difference_in_changes_between_members_as_percent_of_their_mean_size": 3.5}}}, {"quantity": "the level +1/−1, in eV over the valence edge of amorphous In₃GaZn₂O₈", "methods_and_checks": ["Plane-wave PAW DFT, with waves that fade out about a cutoff of 510 eV and end at 561, the one k-point (¼, ¼, ¼) and 0.01 eV of Gaussian smearing. The meta-GGA r²SCAN and the screened hybrid HSE06 each relaxed all the atoms, at a fixed lattice. Each cell is a periodic stack of 200 to 350 atoms or so, and a charge's images are corrected for in a model of layered dielectrics. Each charge has the lowest form that a search found near that site with the charge kept at the defect. Where a level lies outside the stack's gap, one of its charges is only metastable, and may lie several eV over a form that gives its carrier to the bands. A layer's band edges are calculated apart, in the same functional on a k-mesh, and lined up by the potential at its inner atoms. They are the bulk material's, and lack a thin layer's confinement, though a monolayer's are those of the lone sheet. A crystal's have r²SCAN's shift from spin–orbit coupling, which nothing else has, and a glass's lie in the tails of its bands. Against 10 measured levels of dangling bonds at Si and SiC under SiO₂, HSE06 was 0.58 eV off on average (28% of the gap). That failed our check, as it did no better between like cases than predicting no change. On Si its +1/0 levels were on average 0.31 eV too low (28%), and its 0/−1 levels 0.13 eV too high (12%). On SiC those of a C adatom over a second-layer C, which may not be the measured centre, were 2.01 eV too high (62%). Against 46 measured levels of main-group defects in bulk crystals, placed in the middle of such stacks' channels, HSE06 gave a value for 43, and was 0.13 eV off on average (7% of the gap). That missed our marks, but beat predicting no change between like cases. Against 24 measured levels of transition metals placed likewise, HSE06 was 0.18 eV off on average (13% of the gap). That passed our check. Against 9 measured levels in insulators, which are less surely assigned, HSE06 gave a value for 7, and was 0.54 eV off on average (8% of the insulator's calculated gap), mostly too low. That missed our marks, but beat predicting no change between like cases. Against 36 measured valence offsets at insulators, HSE06 was 0.73 eV off on average (36% of their size), mostly too low. That missed our marks, but beat predicting no change between like cases. HSE06's isotropic hyperfine couplings were a median of 22% from 9 measured ones. That missed our marks, but beat predicting no change between like cases."], "members": [{"member": "C in place of Al, 1.3 Å into the amorphous In₃GaZn₂O₈ from interface 1, amorphous In₃GaZn₂O₈ under amorphous Al₂O₃ (at Al179, which was bonded to five O)", "note": "In HSE06 these atoms have left their sites in the clean stack, by up to 2.3 Å: in charge 0 and −1, C271 and O106. The energies and levels of such a charge include that rearrangement. In HSE06's charge +1 and 0 the atoms that have moved or rebonded reach nearly or right across the cell, so that form may need its own periodic images. ", "HSE06": 2.72, "HISS": 3.2, "TASK": 2.14, "r²SCAN": 1.83}, {"member": "Mg in place of Al, 0.3 Å into the amorphous In₃GaZn₂O₈ from interface 1, amorphous In₃GaZn₂O₈ under amorphous Al₂O₃ (at Al179, which was bonded to five O)", "note": "In HSE06's charge +1 the stack's own anions have bonded to each other (O112–O130), which takes two holes. A level that makes such a bond may be the stack's own, and the search reaches it beside only some defects.", "HSE06": 1.13, "HISS": 1.6, "TASK": -0.08}], "agreement": {"margin": 0.05, "HISS against HSE06": {"on_each_member's_sign": {"agree": 2, "disagree": 0}, "on_each_pair's_order": {"agree": 1, "disagree": 0}, "mean_difference": 0.475, "mean_absolute_difference_as_percent_of_the_mean_size": 24.7, "mean_absolute_difference_in_changes_between_members_as_percent_of_their_mean_size": 0.6}, "TASK against HSE06": {"on_each_member's_sign": {"agree": 1, "disagree": 1}, "on_each_pair's_order": {"agree": 1, "disagree": 0}, "mean_difference": -0.895, "mean_absolute_difference_as_percent_of_the_mean_size": 46.5, "mean_absolute_difference_in_changes_between_members_as_percent_of_their_mean_size": 39.6}}}, {"quantity": "the level 0/−1, in eV over the valence edge of amorphous In₃GaZn₂O₈", "methods_and_checks": ["Plane-wave PAW DFT, with waves that fade out about a cutoff of 510 eV and end at 561, the one k-point (¼, ¼, ¼) and 0.01 eV of Gaussian smearing. The meta-GGA r²SCAN and the screened hybrid HSE06 each relaxed all the atoms, at a fixed lattice. Each cell is a periodic stack of 200 to 350 atoms or so, and a charge's images are corrected for in a model of layered dielectrics. Each charge has the lowest form that a search found near that site with the charge kept at the defect. Where a level lies outside the stack's gap, one of its charges is only metastable, and may lie several eV over a form that gives its carrier to the bands. A layer's band edges are calculated apart, in the same functional on a k-mesh, and lined up by the potential at its inner atoms. They are the bulk material's, and lack a thin layer's confinement, though a monolayer's are those of the lone sheet. A crystal's have r²SCAN's shift from spin–orbit coupling, which nothing else has, and a glass's lie in the tails of its bands. Against 10 measured levels of dangling bonds at Si and SiC under SiO₂, HSE06 was 0.58 eV off on average (28% of the gap). That failed our check, as it did no better between like cases than predicting no change. On Si its +1/0 levels were on average 0.31 eV too low (28%), and its 0/−1 levels 0.13 eV too high (12%). On SiC those of a C adatom over a second-layer C, which may not be the measured centre, were 2.01 eV too high (62%). Against 46 measured levels of main-group defects in bulk crystals, placed in the middle of such stacks' channels, HSE06 gave a value for 43, and was 0.13 eV off on average (7% of the gap). That missed our marks, but beat predicting no change between like cases. Against 24 measured levels of transition metals placed likewise, HSE06 was 0.18 eV off on average (13% of the gap). That passed our check. Against 9 measured levels in insulators, which are less surely assigned, HSE06 gave a value for 7, and was 0.54 eV off on average (8% of the insulator's calculated gap), mostly too low. That missed our marks, but beat predicting no change between like cases. Against 36 measured valence offsets at insulators, HSE06 was 0.73 eV off on average (36% of their size), mostly too low. That missed our marks, but beat predicting no change between like cases. HSE06's isotropic hyperfine couplings were a median of 22% from 9 measured ones. That missed our marks, but beat predicting no change between like cases."], "members": [{"member": "C in place of Al, 1.3 Å into the amorphous In₃GaZn₂O₈ from interface 1, amorphous In₃GaZn₂O₈ under amorphous Al₂O₃ (at Al179, which was bonded to five O)", "note": "In HSE06 these two charges are never the lowest together. In HSE06 these atoms have left their sites in the clean stack, by up to 2.3 Å: in charge 0 and −1, C271 and O106. The energies and levels of such a charge include that rearrangement. In HSE06's charge +1 and 0 the atoms that have moved or rebonded reach nearly or right across the cell, so that form may need its own periodic images. ", "HSE06": 2.0, "HISS": 2.41, "TASK": 1.42, "r²SCAN": 1.22}, {"member": "Mg in place of Al, 0.3 Å into the amorphous In₃GaZn₂O₈ from interface 1, amorphous In₃GaZn₂O₈ under amorphous Al₂O₃ (at Al179, which was bonded to five O)", "note": "In HSE06 these two charges are never the lowest together. In HSE06's charge +1 the stack's own anions have bonded to each other (O112–O130), which takes two holes. A level that makes such a bond may be the stack's own, and the search reaches it beside only some defects.", "HSE06": 1.12, "HISS": 1.68, "TASK": 0.19, "r²SCAN": 0.31}], "agreement": {"margin": 0.05, "HISS against HSE06": {"on_each_member's_sign": {"agree": 2, "disagree": 0}, "on_each_pair's_order": {"agree": 1, "disagree": 0}, "mean_difference": 0.485, "mean_absolute_difference_as_percent_of_the_mean_size": 31.1, "mean_absolute_difference_in_changes_between_members_as_percent_of_their_mean_size": 17.0}, "TASK against HSE06": {"on_each_member's_sign": {"agree": 2, "disagree": 0}, "on_each_pair's_order": {"agree": 1, "disagree": 0}, "mean_difference": -0.755, "mean_absolute_difference_as_percent_of_the_mean_size": 48.4, "mean_absolute_difference_in_changes_between_members_as_percent_of_their_mean_size": 39.8}, "r²SCAN against HSE06": {"on_each_member's_sign": {"agree": 2, "disagree": 0}, "on_each_pair's_order": {"agree": 1, "disagree": 0}, "mean_difference": -0.795, "mean_absolute_difference_as_percent_of_the_mean_size": 51.0, "mean_absolute_difference_in_changes_between_members_as_percent_of_their_mean_size": 3.4}}}, {"quantity": "the formation energy of charge +1, in eV, with atoms exchanged with their elements and the Fermi level at the valence edge of amorphous In₃GaZn₂O₈", "methods_and_checks": ["Plane-wave PAW DFT, with waves that fade out about a cutoff of 510 eV and end at 561, the one k-point (¼, ¼, ¼) and 0.01 eV of Gaussian smearing. The meta-GGA r²SCAN and the screened hybrid HSE06 each relaxed all the atoms, at a fixed lattice. Each cell is a periodic stack of 200 to 350 atoms or so, and a charge's images are corrected for in a model of layered dielectrics. Each charge has the lowest form that a search found near that site with the charge kept at the defect. Where a level lies outside the stack's gap, one of its charges is only metastable, and may lie several eV over a form that gives its carrier to the bands. A layer's band edges are calculated apart, in the same functional on a k-mesh, and lined up by the potential at its inner atoms. They are the bulk material's, and lack a thin layer's confinement, though a monolayer's are those of the lone sheet. A crystal's have r²SCAN's shift from spin–orbit coupling, which nothing else has, and a glass's lie in the tails of its bands. Against 10 measured levels of dangling bonds at Si and SiC under SiO₂, HSE06 was 0.58 eV off on average (28% of the gap). That failed our check, as it did no better between like cases than predicting no change. On Si its +1/0 levels were on average 0.31 eV too low (28%), and its 0/−1 levels 0.13 eV too high (12%). On SiC those of a C adatom over a second-layer C, which may not be the measured centre, were 2.01 eV too high (62%). Against 46 measured levels of main-group defects in bulk crystals, placed in the middle of such stacks' channels, HSE06 gave a value for 43, and was 0.13 eV off on average (7% of the gap). That missed our marks, but beat predicting no change between like cases. Against 24 measured levels of transition metals placed likewise, HSE06 was 0.18 eV off on average (13% of the gap). That passed our check. Against 9 measured levels in insulators, which are less surely assigned, HSE06 gave a value for 7, and was 0.54 eV off on average (8% of the insulator's calculated gap), mostly too low. That missed our marks, but beat predicting no change between like cases. Against 36 measured valence offsets at insulators, HSE06 was 0.73 eV off on average (36% of their size), mostly too low. That missed our marks, but beat predicting no change between like cases. HSE06's isotropic hyperfine couplings were a median of 22% from 9 measured ones. That missed our marks, but beat predicting no change between like cases."], "members": [{"member": "C in place of Al, 1.3 Å into the amorphous In₃GaZn₂O₈ from interface 1, amorphous In₃GaZn₂O₈ under amorphous Al₂O₃ (at Al179, which was bonded to five O)", "note": "In HSE06 these atoms have left their sites in the clean stack, by up to 2.3 Å: in charge 0 and −1, C271 and O106. The energies and levels of such a charge include that rearrangement. In HSE06's charge +1 and 0 the atoms that have moved or rebonded reach nearly or right across the cell, so that form may need its own periodic images. ", "HSE06": 2.71, "HISS": 2.63, "r²SCAN": 4.05}, {"member": "Ge in place of Al, 0.4 Å into the amorphous In₃GaZn₂O₈ from interface 1, amorphous In₃GaZn₂O₈ under amorphous Al₂O₃ (at Al179, which was bonded to five O)", "HSE06": 1.09, "HISS": 0.86, "r²SCAN": 2.11}, {"member": "La in place of Al, 0.9 Å into the amorphous In₃GaZn₂O₈ from interface 1, amorphous In₃GaZn₂O₈ under amorphous Al₂O₃ (at Al179, which was bonded to five O)", "note": "In HSE06 these atoms have left their sites in the clean stack, by up to 1.8 Å: in charge +2, +1 and 0, O112. The energies and levels of such a charge include that rearrangement. In charge +1 the atoms ended in different forms in HSE06 and r²SCAN, so part of their difference is one of structure. In HSE06's charge +2 the stack's own anions have bonded to each other (O112–O266), which takes two holes. A level that makes such a bond may be the stack's own, and the search reaches it beside only some defects. A cell of twice the area moves HSE06's energy of charge +1 by +0.26 eV, so the values aren't converged to better than that. In a cell of twice the area, charge +1 relaxed to other bonds, which is part of its change there.", "HSE06": -1.16, "HISS": -1.91, "r²SCAN": -0.12}, {"member": "Mg in place of Al, 0.3 Å into the amorphous In₃GaZn₂O₈ from interface 1, amorphous In₃GaZn₂O₈ under amorphous Al₂O₃ (at Al179, which was bonded to five O)", "note": "In HSE06's charge +1 the stack's own anions have bonded to each other (O112–O130), which takes two holes. A level that makes such a bond may be the stack's own, and the search reaches it beside only some defects.", "HSE06": 1.99, "HISS": 1.65}, {"member": "Mo in place of Al, 0.6 Å into the amorphous In₃GaZn₂O₈ from interface 1, amorphous In₃GaZn₂O₈ under amorphous Al₂O₃ (at Al179, which was bonded to five O)", "note": "In HSE06's charge +3 and +2 the atoms that have moved or rebonded reach nearly or right across the cell, so that form may need its own periodic images. ", "HSE06": 1.19, "HISS": 0.52}, {"member": "Si in place of Al, 0.4 Å into the amorphous In₃GaZn₂O₈ from interface 1, amorphous In₃GaZn₂O₈ under amorphous Al₂O₃ (at Al179, which was bonded to five O)", "HSE06": -2.13, "HISS": -2.54, "r²SCAN": -1.1}, {"member": "Ti in place of Al, 0.4 Å into the amorphous In₃GaZn₂O₈ from interface 1, amorphous In₃GaZn₂O₈ under amorphous Al₂O₃ (at Al179, which was bonded to five O)", "HSE06": -3.5, "HISS": -4.05, "r²SCAN": -2.47}], "agreement": {"margin": 0.05, "all methods": {"on_each_member's_sign": {"agree": 7, "disagree": 0}, "on_each_pair's_order": {"agree": 20, "disagree": 1}}, "HISS against HSE06": {"on_each_member's_sign": {"agree": 7, "disagree": 0}, "on_each_pair's_order": {"agree": 20, "disagree": 1}, "mean_difference": -0.433, "mean_absolute_difference_as_percent_of_the_mean_size": 22.0, "mean_absolute_difference_in_changes_between_members_as_percent_of_their_mean_size": 10.6}, "r²SCAN against HSE06": {"on_each_member's_sign": {"agree": 5, "disagree": 0}, "on_each_pair's_order": {"agree": 10, "disagree": 0}, "mean_difference": 1.09, "mean_absolute_difference_as_percent_of_the_mean_size": 51.6, "mean_absolute_difference_in_changes_between_members_as_percent_of_their_mean_size": 4.2}}}, {"quantity": "the formation energy of charge 0, in eV, with atoms exchanged with their elements", "methods_and_checks": ["Plane-wave PAW DFT, with waves that fade out about a cutoff of 510 eV and end at 561, the one k-point (¼, ¼, ¼) and 0.01 eV of Gaussian smearing. The meta-GGA r²SCAN and the screened hybrid HSE06 each relaxed all the atoms, at a fixed lattice. Each cell is a periodic stack of 200 to 350 atoms or so, and a charge's images are corrected for in a model of layered dielectrics. Each charge has the lowest form that a search found near that site with the charge kept at the defect. Where a level lies outside the stack's gap, one of its charges is only metastable, and may lie several eV over a form that gives its carrier to the bands. A layer's band edges are calculated apart, in the same functional on a k-mesh, and lined up by the potential at its inner atoms. They are the bulk material's, and lack a thin layer's confinement, though a monolayer's are those of the lone sheet. A crystal's have r²SCAN's shift from spin–orbit coupling, which nothing else has, and a glass's lie in the tails of its bands. Against 10 measured levels of dangling bonds at Si and SiC under SiO₂, HSE06 was 0.58 eV off on average (28% of the gap). That failed our check, as it did no better between like cases than predicting no change. On Si its +1/0 levels were on average 0.31 eV too low (28%), and its 0/−1 levels 0.13 eV too high (12%). On SiC those of a C adatom over a second-layer C, which may not be the measured centre, were 2.01 eV too high (62%). Against 46 measured levels of main-group defects in bulk crystals, placed in the middle of such stacks' channels, HSE06 gave a value for 43, and was 0.13 eV off on average (7% of the gap). That missed our marks, but beat predicting no change between like cases. Against 24 measured levels of transition metals placed likewise, HSE06 was 0.18 eV off on average (13% of the gap). That passed our check. Against 9 measured levels in insulators, which are less surely assigned, HSE06 gave a value for 7, and was 0.54 eV off on average (8% of the insulator's calculated gap), mostly too low. That missed our marks, but beat predicting no change between like cases. Against 36 measured valence offsets at insulators, HSE06 was 0.73 eV off on average (36% of their size), mostly too low. That missed our marks, but beat predicting no change between like cases. HSE06's isotropic hyperfine couplings were a median of 22% from 9 measured ones. That missed our marks, but beat predicting no change between like cases."], "members": [{"member": "C in place of Al, 1.3 Å into the amorphous In₃GaZn₂O₈ from interface 1, amorphous In₃GaZn₂O₈ under amorphous Al₂O₃ (at Al179, which was bonded to five O)", "note": "In HSE06 these atoms have left their sites in the clean stack, by up to 2.3 Å: in charge 0 and −1, C271 and O106. The energies and levels of such a charge include that rearrangement. In HSE06's charge +1 and 0 the atoms that have moved or rebonded reach nearly or right across the cell, so that form may need its own periodic images. ", "HSE06": 6.15, "HISS": 6.61, "r²SCAN": 6.49}, {"member": "La in place of Al, 0.9 Å into the amorphous In₃GaZn₂O₈ from interface 1, amorphous In₃GaZn₂O₈ under amorphous Al₂O₃ (at Al179, which was bonded to five O)", "note": "In HSE06 these atoms have left their sites in the clean stack, by up to 1.8 Å: in charge +2, +1 and 0, O112. The energies and levels of such a charge include that rearrangement. In charge +1 the atoms ended in different forms in HSE06 and r²SCAN, so part of their difference is one of structure. In HSE06's charge +2 the stack's own anions have bonded to each other (O112–O266), which takes two holes. A level that makes such a bond may be the stack's own, and the search reaches it beside only some defects. A cell of twice the area moves HSE06's energy of charge +1 by +0.26 eV, so the values aren't converged to better than that. In a cell of twice the area, charge +1 relaxed to other bonds, which is part of its change there.", "HSE06": -0.01, "HISS": -0.07, "r²SCAN": -0.05}, {"member": "Mg in place of Al, 0.3 Å into the amorphous In₃GaZn₂O₈ from interface 1, amorphous In₃GaZn₂O₈ under amorphous Al₂O₃ (at Al179, which was bonded to five O)", "note": "In HSE06's charge +1 the stack's own anions have bonded to each other (O112–O130), which takes two holes. A level that makes such a bond may be the stack's own, and the search reaches it beside only some defects.", "HSE06": 3.14, "HISS": 3.17, "r²SCAN": 3.03}, {"member": "Sc in place of Al, 0.4 Å into the amorphous In₃GaZn₂O₈ from interface 1, amorphous In₃GaZn₂O₈ under amorphous Al₂O₃ (at Al179, which was bonded to five O)", "HSE06": -1.16, "HISS": -1.23, "r²SCAN": -1.12}, {"member": "Y in place of Al, 0.5 Å into the amorphous In₃GaZn₂O₈ from interface 1, amorphous In₃GaZn₂O₈ under amorphous Al₂O₃ (at Al179, which was bonded to five O)", "HSE06": -0.53, "HISS": -0.58, "r²SCAN": -0.59}], "agreement": {"margin": 0.05, "all methods": {"on_each_member's_sign": {"agree": 4, "disagree": 0, "too_close_to_tell": 1}, "on_each_pair's_order": {"agree": 10, "disagree": 0}}, "HISS against HSE06": {"on_each_member's_sign": {"agree": 4, "disagree": 0, "too_close_to_tell": 1}, "on_each_pair's_order": {"agree": 10, "disagree": 0}, "mean_difference": 0.062, "mean_absolute_difference_as_percent_of_the_mean_size": 6.1, "mean_absolute_difference_in_changes_between_members_as_percent_of_their_mean_size": 6.3}, "r²SCAN against HSE06": {"on_each_member's_sign": {"agree": 4, "disagree": 0, "too_close_to_tell": 1}, "on_each_pair's_order": {"agree": 10, "disagree": 0}, "mean_difference": 0.034, "mean_absolute_difference_as_percent_of_the_mean_size": 5.4, "mean_absolute_difference_in_changes_between_members_as_percent_of_their_mean_size": 5.5}}}, {"quantity": "the formation energy of charge −1, in eV, with atoms exchanged with their elements and the Fermi level at the valence edge of amorphous In₃GaZn₂O₈", "methods_and_checks": ["Plane-wave PAW DFT, with waves that fade out about a cutoff of 510 eV and end at 561, the one k-point (¼, ¼, ¼) and 0.01 eV of Gaussian smearing. The meta-GGA r²SCAN and the screened hybrid HSE06 each relaxed all the atoms, at a fixed lattice. Each cell is a periodic stack of 200 to 350 atoms or so, and a charge's images are corrected for in a model of layered dielectrics. Each charge has the lowest form that a search found near that site with the charge kept at the defect. Where a level lies outside the stack's gap, one of its charges is only metastable, and may lie several eV over a form that gives its carrier to the bands. A layer's band edges are calculated apart, in the same functional on a k-mesh, and lined up by the potential at its inner atoms. They are the bulk material's, and lack a thin layer's confinement, though a monolayer's are those of the lone sheet. A crystal's have r²SCAN's shift from spin–orbit coupling, which nothing else has, and a glass's lie in the tails of its bands. Against 10 measured levels of dangling bonds at Si and SiC under SiO₂, HSE06 was 0.58 eV off on average (28% of the gap). That failed our check, as it did no better between like cases than predicting no change. On Si its +1/0 levels were on average 0.31 eV too low (28%), and its 0/−1 levels 0.13 eV too high (12%). On SiC those of a C adatom over a second-layer C, which may not be the measured centre, were 2.01 eV too high (62%). Against 46 measured levels of main-group defects in bulk crystals, placed in the middle of such stacks' channels, HSE06 gave a value for 43, and was 0.13 eV off on average (7% of the gap). That missed our marks, but beat predicting no change between like cases. Against 24 measured levels of transition metals placed likewise, HSE06 was 0.18 eV off on average (13% of the gap). That passed our check. Against 9 measured levels in insulators, which are less surely assigned, HSE06 gave a value for 7, and was 0.54 eV off on average (8% of the insulator's calculated gap), mostly too low. That missed our marks, but beat predicting no change between like cases. Against 36 measured valence offsets at insulators, HSE06 was 0.73 eV off on average (36% of their size), mostly too low. That missed our marks, but beat predicting no change between like cases. HSE06's isotropic hyperfine couplings were a median of 22% from 9 measured ones. That missed our marks, but beat predicting no change between like cases."], "members": [{"member": "C in place of Al, 1.3 Å into the amorphous In₃GaZn₂O₈ from interface 1, amorphous In₃GaZn₂O₈ under amorphous Al₂O₃ (at Al179, which was bonded to five O)", "note": "In HSE06 these atoms have left their sites in the clean stack, by up to 2.3 Å: in charge 0 and −1, C271 and O106. The energies and levels of such a charge include that rearrangement. In HSE06's charge +1 and 0 the atoms that have moved or rebonded reach nearly or right across the cell, so that form may need its own periodic images. ", "HSE06": 8.16, "HISS": 9.02, "r²SCAN": 7.71}, {"member": "Mg in place of Al, 0.3 Å into the amorphous In₃GaZn₂O₈ from interface 1, amorphous In₃GaZn₂O₈ under amorphous Al₂O₃ (at Al179, which was bonded to five O)", "note": "In HSE06's charge +1 the stack's own anions have bonded to each other (O112–O130), which takes two holes. A level that makes such a bond may be the stack's own, and the search reaches it beside only some defects.", "HSE06": 4.26, "HISS": 4.85, "r²SCAN": 3.35}], "agreement": {"margin": 0.05, "all methods": {"on_each_member's_sign": {"agree": 2, "disagree": 0}, "on_each_pair's_order": {"agree": 1, "disagree": 0}}, "HISS against HSE06": {"on_each_member's_sign": {"agree": 2, "disagree": 0}, "on_each_pair's_order": {"agree": 1, "disagree": 0}, "mean_difference": 0.725, "mean_absolute_difference_as_percent_of_the_mean_size": 11.7, "mean_absolute_difference_in_changes_between_members_as_percent_of_their_mean_size": 6.9}, "r²SCAN against HSE06": {"on_each_member's_sign": {"agree": 2, "disagree": 0}, "on_each_pair's_order": {"agree": 1, "disagree": 0}, "mean_difference": -0.68, "mean_absolute_difference_as_percent_of_the_mean_size": 11.0, "mean_absolute_difference_in_changes_between_members_as_percent_of_their_mean_size": 11.8}}}, {"quantity": "the level +2/+1, in eV over the valence edge of amorphous In₃GaZn₂O₈", "methods_and_checks": ["Plane-wave PAW DFT, with waves that fade out about a cutoff of 510 eV and end at 561, the one k-point (¼, ¼, ¼) and 0.01 eV of Gaussian smearing. The meta-GGA r²SCAN and the screened hybrid HSE06 each relaxed all the atoms, at a fixed lattice. Each cell is a periodic stack of 200 to 350 atoms or so, and a charge's images are corrected for in a model of layered dielectrics. Each charge has the lowest form that a search found near that site with the charge kept at the defect. Where a level lies outside the stack's gap, one of its charges is only metastable, and may lie several eV over a form that gives its carrier to the bands. A layer's band edges are calculated apart, in the same functional on a k-mesh, and lined up by the potential at its inner atoms. They are the bulk material's, and lack a thin layer's confinement, though a monolayer's are those of the lone sheet. A crystal's have r²SCAN's shift from spin–orbit coupling, which nothing else has, and a glass's lie in the tails of its bands. Against 10 measured levels of dangling bonds at Si and SiC under SiO₂, HSE06 was 0.58 eV off on average (28% of the gap). That failed our check, as it did no better between like cases than predicting no change. On Si its +1/0 levels were on average 0.31 eV too low (28%), and its 0/−1 levels 0.13 eV too high (12%). On SiC those of a C adatom over a second-layer C, which may not be the measured centre, were 2.01 eV too high (62%). Against 46 measured levels of main-group defects in bulk crystals, placed in the middle of such stacks' channels, HSE06 gave a value for 43, and was 0.13 eV off on average (7% of the gap). That missed our marks, but beat predicting no change between like cases. Against 24 measured levels of transition metals placed likewise, HSE06 was 0.18 eV off on average (13% of the gap). That passed our check. Against 9 measured levels in insulators, which are less surely assigned, HSE06 gave a value for 7, and was 0.54 eV off on average (8% of the insulator's calculated gap), mostly too low. That missed our marks, but beat predicting no change between like cases. Against 36 measured valence offsets at insulators, HSE06 was 0.73 eV off on average (36% of their size), mostly too low. That missed our marks, but beat predicting no change between like cases. HSE06's isotropic hyperfine couplings were a median of 22% from 9 measured ones. That missed our marks, but beat predicting no change between like cases."], "members": [{"member": "La in place of Al, 0.9 Å into the amorphous In₃GaZn₂O₈ from interface 1, amorphous In₃GaZn₂O₈ under amorphous Al₂O₃ (at Al179, which was bonded to five O)", "note": "In HSE06 these two charges are never the lowest together. In HSE06 these atoms have left their sites in the clean stack, by up to 1.8 Å: in charge +2, +1 and 0, O112. The energies and levels of such a charge include that rearrangement. In charge +1 the atoms ended in different forms in HSE06 and r²SCAN, so part of their difference is one of structure. In HSE06's charge +2 the stack's own anions have bonded to each other (O112–O266), which takes two holes. A level that makes such a bond may be the stack's own, and the search reaches it beside only some defects. A cell of twice the area moves HSE06's energy of charge +1 by +0.26 eV, so the values aren't converged to better than that. In a cell of twice the area, charge +1 relaxed to other bonds, which is part of its change there.", "HSE06": 1.33, "HISS": 1.73, "TASK": 0.11}, {"member": "Mo in place of Al, 0.6 Å into the amorphous In₃GaZn₂O₈ from interface 1, amorphous In₃GaZn₂O₈ under amorphous Al₂O₃ (at Al179, which was bonded to five O)", "note": "In HSE06's charge +3 and +2 the atoms that have moved or rebonded reach nearly or right across the cell, so that form may need its own periodic images. ", "HSE06": 3.03, "HISS": 3.33, "TASK": 2.41}], "agreement": {"margin": 0.05, "HISS against HSE06": {"on_each_member's_sign": {"agree": 2, "disagree": 0}, "on_each_pair's_order": {"agree": 1, "disagree": 0}, "mean_difference": 0.35, "mean_absolute_difference_as_percent_of_the_mean_size": 16.1, "mean_absolute_difference_in_changes_between_members_as_percent_of_their_mean_size": 5.9}, "TASK against HSE06": {"on_each_member's_sign": {"agree": 2, "disagree": 0}, "on_each_pair's_order": {"agree": 1, "disagree": 0}, "mean_difference": -0.92, "mean_absolute_difference_as_percent_of_the_mean_size": 42.2, "mean_absolute_difference_in_changes_between_members_as_percent_of_their_mean_size": 35.3}}}, {"quantity": "the formation energy of charge +2, in eV, with atoms exchanged with their elements and the Fermi level at the valence edge of amorphous In₃GaZn₂O₈", "methods_and_checks": ["Plane-wave PAW DFT, with waves that fade out about a cutoff of 510 eV and end at 561, the one k-point (¼, ¼, ¼) and 0.01 eV of Gaussian smearing. The meta-GGA r²SCAN and the screened hybrid HSE06 each relaxed all the atoms, at a fixed lattice. Each cell is a periodic stack of 200 to 350 atoms or so, and a charge's images are corrected for in a model of layered dielectrics. Each charge has the lowest form that a search found near that site with the charge kept at the defect. Where a level lies outside the stack's gap, one of its charges is only metastable, and may lie several eV over a form that gives its carrier to the bands. A layer's band edges are calculated apart, in the same functional on a k-mesh, and lined up by the potential at its inner atoms. They are the bulk material's, and lack a thin layer's confinement, though a monolayer's are those of the lone sheet. A crystal's have r²SCAN's shift from spin–orbit coupling, which nothing else has, and a glass's lie in the tails of its bands. Against 10 measured levels of dangling bonds at Si and SiC under SiO₂, HSE06 was 0.58 eV off on average (28% of the gap). That failed our check, as it did no better between like cases than predicting no change. On Si its +1/0 levels were on average 0.31 eV too low (28%), and its 0/−1 levels 0.13 eV too high (12%). On SiC those of a C adatom over a second-layer C, which may not be the measured centre, were 2.01 eV too high (62%). Against 46 measured levels of main-group defects in bulk crystals, placed in the middle of such stacks' channels, HSE06 gave a value for 43, and was 0.13 eV off on average (7% of the gap). That missed our marks, but beat predicting no change between like cases. Against 24 measured levels of transition metals placed likewise, HSE06 was 0.18 eV off on average (13% of the gap). That passed our check. Against 9 measured levels in insulators, which are less surely assigned, HSE06 gave a value for 7, and was 0.54 eV off on average (8% of the insulator's calculated gap), mostly too low. That missed our marks, but beat predicting no change between like cases. Against 36 measured valence offsets at insulators, HSE06 was 0.73 eV off on average (36% of their size), mostly too low. That missed our marks, but beat predicting no change between like cases. HSE06's isotropic hyperfine couplings were a median of 22% from 9 measured ones. That missed our marks, but beat predicting no change between like cases."], "members": [{"member": "La in place of Al, 0.9 Å into the amorphous In₃GaZn₂O₈ from interface 1, amorphous In₃GaZn₂O₈ under amorphous Al₂O₃ (at Al179, which was bonded to five O)", "note": "In HSE06 these atoms have left their sites in the clean stack, by up to 1.8 Å: in charge +2, +1 and 0, O112. The energies and levels of such a charge include that rearrangement. In charge +1 the atoms ended in different forms in HSE06 and r²SCAN, so part of their difference is one of structure. In HSE06's charge +2 the stack's own anions have bonded to each other (O112–O266), which takes two holes. A level that makes such a bond may be the stack's own, and the search reaches it beside only some defects. A cell of twice the area moves HSE06's energy of charge +1 by +0.26 eV, so the values aren't converged to better than that. In a cell of twice the area, charge +1 relaxed to other bonds, which is part of its change there.", "HSE06": -2.49, "HISS": -3.63}, {"member": "Mo in place of Al, 0.6 Å into the amorphous In₃GaZn₂O₈ from interface 1, amorphous In₃GaZn₂O₈ under amorphous Al₂O₃ (at Al179, which was bonded to five O)", "note": "In HSE06's charge +3 and +2 the atoms that have moved or rebonded reach nearly or right across the cell, so that form may need its own periodic images. ", "HSE06": -1.83, "HISS": -2.8, "r²SCAN": 0.04}, {"member": "Ta in place of Al, 0.2 Å into the amorphous In₃GaZn₂O₈ from interface 1, amorphous In₃GaZn₂O₈ under amorphous Al₂O₃ (at Al179, which was bonded to five O)", "note": "In charge +2 the atoms ended in different forms in HSE06 and r²SCAN, so part of their difference is one of structure. A cell of twice the area moves HSE06's energy of charge +2 by +0.30 eV, so the values aren't converged to better than that.", "HSE06": -5.51, "HISS": -6.58, "r²SCAN": -3.34}], "agreement": {"margin": 0.05, "all methods": {"on_each_member's_sign": {"agree": 2, "disagree": 0, "too_close_to_tell": 1}, "on_each_pair's_order": {"agree": 3, "disagree": 0}}, "HISS against HSE06": {"on_each_member's_sign": {"agree": 3, "disagree": 0}, "on_each_pair's_order": {"agree": 3, "disagree": 0}, "mean_difference": -1.06, "mean_absolute_difference_as_percent_of_the_mean_size": 32.3, "mean_absolute_difference_in_changes_between_members_as_percent_of_their_mean_size": 4.6}, "r²SCAN against HSE06": {"on_each_member's_sign": {"agree": 1, "disagree": 0, "too_close_to_tell": 1}, "on_each_pair's_order": {"agree": 1, "disagree": 0}, "mean_difference": 2.02, "mean_absolute_difference_as_percent_of_the_mean_size": 55.0, "mean_absolute_difference_in_changes_between_members_as_percent_of_their_mean_size": 8.2}}}]}